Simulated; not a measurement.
{"formula": "Rb2MgHg2Se4", "space_group": "C2/m", "property": "orbital make-up of the electronic states", "method": {"name": "r²SCAN+rVV10, with Löwdin's projections of the states", "program": "our DFT code", "known_error": "In our tests on 61 crystals, our DFT code and VASP agreed within 0.05 eV on a centre and 1 point on a share nine times in ten, but another choice of orbitals often changes a share by 10 to 60% of itself, and typically moves a centre by 0.1 eV, or by 0.3 for an early metal's d and 0.7 for a metal's p."}, "notes": ["Our DFT code projects the states on free atoms' orbitals, made orthogonal by Löwdin's method, and our own script averages over energy, so counts and shares are approximate.", "A shell's centre is the mean energy of the middle 80% of its filled states, over all its element's atoms, and its marks are the means around their 10% and 90% points. Its count includes its share of the bonds, so a formally empty shell has one too.", "Energies are from the valence-band top, and states are counted down to −17 eV. A shell may have gaps between its marks, so its centre is a mean and needn't be a level. Weight in a distant band can pull a mark far out, and the centre too.", "The shares of the highest filled and the lowest empty state are means over any states that are degenerate with them. Those within 0.3 eV can differ, since a flatter band nearby can outweigh that state.", "These states are calculated without spin–orbit coupling, which would split Hg 5d, Rb 4p and Se 4p.", "The remaining notes are on the crystal's structure and ground state.", "The gap in r²SCAN+rVV10 is typically 20 to 30% too narrow, by our tests."], "caution": "Some of these results are doubtful; see the notes after them.", "values": {"filled_shells": {"Rb 4p": {"electrons_per_atom": 6.0, "centre_eV": -10.86, "lower_mark_eV": -11.1, "upper_mark_eV": -10.8}, "Hg 5d": {"electrons_per_atom": 10.0, "centre_eV": -6.59, "lower_mark_eV": -6.9, "upper_mark_eV": -5.6}, "Se 4p": {"electrons_per_atom": 5.1, "centre_eV": -1.85, "lower_mark_eV": -4.8, "upper_mark_eV": -0.6}}, "shares_within_0.3_eV_of_the_valence_band_top_percent": {"Se 4p": 92, "Hg 5d": 5, "the rest": 2}, "shares_within_0.3_eV_of_the_conduction_band_bottom_percent": {"Se 4p": 31, "the rest": 68}, "shares_of_the_highest_filled_state_percent": {"Se 4p": 91, "Hg 5d": 8, "the rest": 1}, "shares_of_the_lowest_empty_state_percent": {"Se 4p": 25, "the rest": 74}}, "structure": {"cell": {"a": 16.57, "b": 4.12, "c": 7.871, "beta": 107.19}, "sites": [["Rb", "4i", 0.1229, 0, 0.5536], ["Mg", "2a", 0, 0, 0], ["Hg", "4i", 0.3362, 0, 0.0133], ["Se", "4i", 0.213, 0, 0.2077], ["Se", "4i", 0.4899, 0, 0.2239]], "relaxed_in": "r²SCAN+rVV10", "starting_structure": "a calculated one from the Alexandria database"}, "ground_state": {"method": "r²SCAN+rVV10", "program": "our DFT code", "energy_above_hull_meV_per_atom": 52, "magnetic_order": "none"}, "notes_on_the_results": {"notes": ["The highest energy at which Rb 4p holds most of the states is −10.69 eV, and the next band begins 3.70 eV above that.", "The rest of the states lies in shells that aren't named, such as most elements' outer s, or in no orbital, as between the atoms. At the conduction-band bottom it is so large that the named shells are a poor description. Most metals' empty p shells aren't projected on, so their neighbours' counts and shares take in part of that weight."]}, "run_times": {"this_property": ["Our DFT code, r²SCAN+rVV10 single point with density of states (9 atoms, 196 k-points, 1,568-point k-mesh for the density of states): 69 s on 16 vCPUs (Intel Xeon)."]}}